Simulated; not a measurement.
{"film": "amorphous Si₃N₄", "guest": "Ge", "method": "Plane-wave PAW DFT in our DFT code, at Γ, in fixed periodic cells with one added atom of the guest. Many starts were proposed by a learned potential, and r²SCAN found every structure here, with a cutoff of 330 eV, coarse grids and a held total spin. Energies are single points at those structures, with a free spin and the program's search for lower electronic states, in r²SCAN, r²SCAN+rVV10 and PBEsol at 570 eV, and in HSE06 and DD-PBE0 at 510 eV. (The cutoffs are smooth, and the program's warnings quote their upper ends, 10% higher.) Another method may prefer another site, spin or path than r²SCAN's. DD-PBE0 is PBE0 with 1/ε∞ of exact exchange, here 0.24. A full shell with a wide gap was tested for a magnetic state only in r²SCAN. There is no spin–orbit coupling, and no thermal or zero-point term. A cell's highest filled and lowest empty Kohn–Sham levels are given where they lie at the guest, shifted for its images, which can put them outside the gap.", "cells": "The film is modelled by 6 periodic cells, with no surface, which were chosen from 32 for a low energy, a wide gap and few dangling bonds. First learned NEP potentials quenched them from the melt at a median rate of about 20 K/ps and a chosen density, with springs against gas molecules, and the learned PET-MAD-S 1.6 annealed those. r²SCAN, in an earlier build of our DFT code, then aged each by keeping whichever of over 100 local disturbances lowered it, and r²SCAN+rVV10 relaxed it to zero stress. This record uses 4 of them.", "check_against_measurements": "We found no measured energy of solution or charge level to check these against. Ten ions' bonds in silica, two silicate glasses and As₂Se₃ were a mean of 3.7% from those in X-ray absorption, and mostly too long, which missed our mark of 3%. The measured ions have compensating charges nearby, which these lack, and six are in a glass of another composition.", "known_errors": "Cells scatter by a median 0.14 eV, and in 10 trials another seed's first search moved the stablest energy by a mean of 0.15 eV (each about 6% of a typical one), and at worst by 0.65 eV. In cells four times as large, 9 energies at charge +1 moved by a mean of 0.02 eV (about 1%), 16 at +2 by 0.10 eV (2%), and 10 at higher charges by 0.25 eV (5%), and at worst by 0.53 eV. About a tenth of charged sites have a potential that is centred away from the guest, and can be further off. VASP's r²SCAN, at the same structures, differed from 21 energies of solution by a mean of 0.04 eV (1.5%). A search twice as hard found a site over 0.1 eV lower for 16 of 81 charges, and ended that much higher for 3. Real films have rarer and deeper sites, and other defects, than a few small cells do, and their density may differ.", "film_alone": {"atoms_in_a_cell": {"N": 64, "Si": 48}, "density_g_per_cm3": 3.08, "r²SCAN_permittivity_at_Γ_as_a_median_of_three_cells": {"static": 8.44, "optical": 4.11}, "gap_at_Γ_eV": {"r²SCAN": 3.44, "r²SCAN+rVV10": 3.4, "PBEsol": 2.91, "HSE06": 4.31, "DD-PBE0": 4.98}, "flaws_summed_over_these_cells": {"N with 4 bonds": 14, "N with 2 bonds": 8, "Si with 5 bonds": 6}}, "definitions": "An energy of solution is that of moving one atom from its own crystal (diamond-type Ge, relaxed in each semilocal method on a dense mesh), or from the vacuum, to the lowest site found in a cell. Any electrons go to or from the middle of that method's gap. A real contact sets another Fermi level, and each eV higher adds the charge × 1 eV, so a negative energy needn't mean that the metal dissolves. A charge is the whole cell's, and needn't be the guest's oxidation state. Its images are corrected by Kumagai and Oba's scheme. Charges from 0 to +4 were tried. A learned potential relaxed over 100 starts in a cell, in its voids and its bonds, and at each charge r²SCAN relaxed the lowest few and some others. The guest replaces no atom, so a slow reaction with the film could end lower. A charge has values only if r²SCAN leaves no loose electron, hole or spin in the film in at least half of the cells, though the film's own bonds may take up or give a pair of electrons. A level under 0 or over the gap lies in a band. Two of the film's atoms count as bonded up to 0.33 Å over their covalent radii's sum, unless both are Si, Ge, B or P and they share two or more N, O or C neighbours. A bond is listed as broken or made only if their distance also changes by over 0.5 Å, and a metal's contacts with metals, Si or Ge aren't listed.", "stablest_charge_at_mid-gap": {"r²SCAN": "0", "r²SCAN+rVV10": "0", "PBEsol": "0", "HSE06": "0", "DD-PBE0": "0"}, "its_mean_energy_of_solution_eV": {"from_its_crystal": {"r²SCAN": 2.05, "r²SCAN+rVV10": 1.86, "PBEsol": 1.6}, "from_the_free_atom": {"r²SCAN": -1.82, "r²SCAN+rVV10": -2.2, "PBEsol": -2.55, "HSE06": -1.75, "DD-PBE0": -1.75}}, "references'_moments_μB": {"the_free_atom": 2.0}, "mean_charge_levels_over_the_valence_edge_eV": {"r²SCAN": {"+4/+2": -0.33, "+2/0": 1.24}, "r²SCAN+rVV10": {"+4/+2": -0.34, "+2/0": 1.24}, "PBEsol": {"+4/+2": -0.36, "+2/0": 1.03}, "HSE06": {"+4/+2": 0.37, "+2/0": 1.81}, "DD-PBE0": {"+4/+2": 0.69, "+2/0": 2.15}}, "methods_agree_on": {"the_stablest_charge": true, "the_sign_from_its_crystal": true, "the_sign_from_the_free_atom": true}, "by_charge": {"0": {"mean_from_its_crystal_eV": {"r²SCAN": 2.05, "r²SCAN+rVV10": 1.86, "PBEsol": 1.6}, "mean_from_the_free_atom_eV": {"r²SCAN": -1.82, "r²SCAN+rVV10": -2.2, "PBEsol": -2.55, "HSE06": -1.75, "DD-PBE0": -1.75}, "r²SCAN_lowest_sites": {"cell 1": {"from_its_crystal_eV": 1.78, "film's_bonds_changed": {"broken": {"Si–N": 6}, "made": {"Si–N": 6}}, "neighbours_Å": "N 2.01, N 2.04, Si 2.33, Si 2.58", "guest's_Bader_charge_e": 0.15, "cell's_moment_μB": 0, "highest_filled_level": {"over_the_film's_valence_edge_eV": 0.45, "share_on_the_guest": 0.26}, "atoms_within_3.6_Å_of_the_guest_xyz": "N -0.98 1.67 -0.52; N -1.84 -0.89 0.09; Si 0.14 0.14 2.32; Si 1.49 -1.78 -1.12; Si -2.42 0.97 -0.04; N 1.56 -2.23 0.56; N 2.16 -0.36 -1.89; Si -1.51 -2.09 -1.34; Si 1.21 0.96 -2.56; Si 0.03 3.06 -0.61; N 0.07 -2.63 -1.74; N -0.06 1.81 2.64; N 1.74 -0.25 2.68; N -1.23 -0.82 2.85; Si -2.38 -1.46 1.69; N -0.27 0.36 -3.32; N 1.19 2.56 -1.81; Si 2.37 -1.57 1.91; N -2.70 1.46 1.59"}, "cell 2": {"from_its_crystal_eV": 2.87, "film's_bonds_changed": {"broken": {"Si–N": 6}, "made": {"Si–N": 4}}, "neighbours_Å": "N 1.85, N 1.92, Si 2.28, Si 2.33", "guest's_Bader_charge_e": 0.55, "cell's_moment_μB": 0, "atoms_within_3.6_Å_of_the_guest_xyz": "N -1.68 0.41 -0.65; N 1.03 1.59 0.27; Si 0.95 -1.78 -1.05; Si -1.18 -1.36 1.48; N 0.78 -2.50 0.49; Si -2.58 0.82 0.72; Si 0.14 2.30 1.63; N -1.56 1.98 1.44; Si -1.68 0.69 -2.28; Si 2.07 1.87 -1.09; N -0.53 -0.33 -3.07; N 2.03 0.66 -2.34; N 2.42 -0.95 1.84; N -2.65 -0.56 1.79; N -0.25 -1.51 2.92; N -1.73 -2.82 0.68; N 2.64 -1.73 -1.29; Si 1.25 -2.16 2.34; N 0.95 1.49 2.97"}, "cell 3": {"from_its_crystal_eV": 2.22, "film's_bonds_changed": {"broken": {"Si–N": 2}, "made": {"Si–N": 1}}, "neighbours_Å": "N 2.00, N 2.45, Si 2.73", "guest's_Bader_charge_e": 0.69, "cell's_moment_μB": 0, "highest_filled_level": {"over_the_film's_valence_edge_eV": 0.53, "share_on_the_guest": 0.31}, "atoms_within_3.6_Å_of_the_guest_xyz": "N 1.31 -1.00 1.13; N -0.83 0.22 2.29; N -0.71 0.06 -2.43; Si 0.07 -1.30 2.23; Si -1.82 -1.93 -0.65; N 1.43 -1.69 -2.27; Si 0.36 1.33 -2.88; Si -0.15 -1.57 -2.81; N -0.59 -2.79 1.60; N -2.87 -0.77 -1.40; Si 0.10 1.78 2.78; N 1.77 1.93 -2.19; N -3.05 1.27 0.86; N 3.07 1.68 -0.03; Si -2.62 0.46 2.34; N -1.06 -2.74 -2.02; N 1.74 2.18 2.22"}, "cell 4": {"from_its_crystal_eV": 1.34, "film's_bonds_changed": {"broken": {"Si–N": 2}, "made": {"Si–N": 1, "Si–Si": 1}}, "neighbours_Å": "N 1.87, N 2.29, N 2.38", "guest's_Bader_charge_e": 1.14, "cell's_moment_μB": 0, "lowest_empty_level": {"over_the_film's_valence_edge_eV": 3.41, "share_on_the_guest": 0.34}, "atoms_within_3.6_Å_of_the_guest_xyz": "N 0.32 -1.10 1.48; N 1.87 1.31 0.00; N -1.07 1.74 1.22; N 1.45 -2.20 -0.75; Si 0.74 -2.60 0.75; N 0.58 1.43 -2.37; Si 1.26 2.52 -1.15; Si -2.44 1.99 0.10; Si 1.14 -0.61 2.90; Si -1.48 0.96 2.77; Si 2.31 1.72 1.64; N -1.84 2.40 -1.42; N -3.38 0.53 0.10; Si 1.52 0.18 -3.15; N 0.05 0.67 3.48; Si 0.71 -2.64 -2.26; Si -0.08 3.31 1.27; N 2.56 0.24 2.48"}}}, "+1": {"mean_from_its_crystal_eV": {"r²SCAN": 2.66, "r²SCAN+rVV10": 2.43, "PBEsol": 2.22}, "mean_from_the_free_atom_eV": {"r²SCAN": -1.22, "r²SCAN+rVV10": -1.63, "PBEsol": -1.93, "HSE06": -1.2, "DD-PBE0": -1.21}, "r²SCAN_lowest_sites": {"cell 1": {"from_its_crystal_eV": 2.89, "charge_correction_in_that_eV": 0.21, "film's_bonds_changed": "none", "neighbours_Å": "N 2.16, N 2.32, N 2.49, Si 2.57", "guest's_Bader_charge_e": 0.8, "cell's_moment_μB": 1.0, "guest's_Hirshfeld_moment_μB": 0.36, "highest_filled_level": {"over_the_film's_valence_edge_eV": 0.54, "share_on_the_guest": 0.33}, "lowest_empty_level": {"over_the_film's_valence_edge_eV": 1.86, "share_on_the_guest": 0.37}, "atoms_within_3.6_Å_of_the_guest_xyz": "N 0.51 1.66 1.28; N 1.57 1.28 -1.13; N -1.36 1.72 -1.19; Si -2.39 0.94 -0.06; N 0.85 -0.66 2.65; Si 1.32 2.63 -0.01; N 2.28 -1.81 0.48; Si 1.62 0.86 2.50; N -0.33 0.26 -3.11; Si 1.34 -2.17 1.94; Si 1.26 0.84 -2.85; Si -1.00 2.07 2.28; N -0.15 -2.88 1.49; N -1.58 -2.66 -1.09; N -2.42 1.95 1.36; N -3.34 -0.52 -0.52; Si -1.67 1.36 -2.88; Si -0.44 -3.57 -0.07"}, "cell 2": {"from_its_crystal_eV": 3.84, "charge_correction_in_that_eV": 0.19, "film's_bonds_changed": {"broken": {"Si–N": 1}}, "neighbours_Å": "N 1.98, N 2.01, N 2.21, Si 2.32", "guest's_Bader_charge_e": 0.83, "cell's_moment_μB": 1.0, "guest's_Hirshfeld_moment_μB": 0.39, "highest_filled_level": {"over_the_film's_valence_edge_eV": 0.67, "share_on_the_guest": 0.36}, "lowest_empty_level": {"over_the_film's_valence_edge_eV": 1.95, "share_on_the_guest": 0.35}, "atoms_within_3.6_Å_of_the_guest_xyz": "N 1.29 -0.49 1.42; N -0.32 -1.80 -0.84; N 0.50 2.14 0.13; Si -2.22 -0.52 0.45; Si -0.09 -1.31 -2.42; N -2.58 0.62 -0.87; Si 0.24 -1.67 2.34; Si 1.53 1.37 2.12; N 1.64 -1.19 -2.18; Si 1.30 2.40 -1.41; N -0.92 0.13 -3.00; N -1.30 -1.11 2.72; Si -1.17 -2.99 -0.07; Si -0.69 2.92 1.19; N -0.03 2.05 2.61; Si 2.89 -1.40 0.97; N 1.42 1.36 -2.80; N -2.67 -2.20 0.23; Si -2.32 1.02 -2.47"}, "cell 3": {"from_its_crystal_eV": 2.19, "charge_correction_in_that_eV": 0.21, "film's_bonds_changed": "none", "neighbours_Å": "N 1.88, N 2.30, Si 2.88", "guest's_Bader_charge_e": 0.67, "cell's_moment_μB": 1.0, "guest's_Hirshfeld_moment_μB": 0.47, "highest_filled_level": {"over_the_film's_valence_edge_eV": 1.33, "share_on_the_guest": 0.46}, "lowest_empty_level": {"over_the_film's_valence_edge_eV": 2.61, "share_on_the_guest": 0.41}, "atoms_within_3.6_Å_of_the_guest_xyz": "N 0.29 -1.40 1.22; N 1.98 1.16 0.02; N 0.76 1.54 -2.15; Si 0.98 2.47 0.74; Si -0.62 0.79 -2.70; Si 2.25 0.81 -1.68; Si -1.08 -1.64 2.16; N 0.63 1.74 2.31; N -1.85 -0.38 -2.36; N -1.98 -0.18 2.36; N 0.28 -2.20 -2.26; Si -1.04 1.32 2.82; Si 1.56 -2.55 1.46; N -0.35 3.34 0.02; N 2.16 -2.75 -0.18; N 2.54 -0.81 -2.29"}, "cell 4": {"from_its_crystal_eV": 1.71, "charge_correction_in_that_eV": 0.2, "film's_bonds_changed": {"broken": {"Si–N": 2}, "made": {"Si–N": 1}}, "neighbours_Å": "N 1.87, N 2.29, N 2.41", "guest's_Bader_charge_e": 1.15, "cell's_moment_μB": 1.0, "atoms_within_3.6_Å_of_the_guest_xyz": "N 0.33 -1.09 1.49; N 1.86 1.33 0.01; N -1.11 1.75 1.23; N 1.42 -2.19 -0.75; Si 0.71 -2.59 0.76; N 0.54 1.44 -2.35; Si 1.24 2.53 -1.15; Si 1.13 -0.58 2.90; Si -2.47 1.98 0.12; Si -1.50 0.96 2.77; Si 2.32 1.77 1.63; N -1.89 2.42 -1.39; N -3.42 0.53 0.12; Si 1.48 0.18 -3.13; Si 0.67 -2.64 -2.25; N 0.03 0.69 3.47; Si -0.10 3.32 1.28; N 2.56 0.30 2.48"}}}, "+2": {"mean_from_its_crystal_eV": {"r²SCAN": 3.02, "r²SCAN+rVV10": 2.78, "PBEsol": 2.44}, "mean_from_the_free_atom_eV": {"r²SCAN": -0.86, "r²SCAN+rVV10": -1.28, "PBEsol": -1.71, "HSE06": -1.07, "DD-PBE0": -1.08}, "r²SCAN_lowest_sites": {"cell 1": {"from_its_crystal_eV": 3.45, "charge_correction_in_that_eV": 0.79, "film's_bonds_changed": "none", "neighbours_Å": "N 2.01, N 2.18, N 2.29", "guest's_Bader_charge_e": 1.15, "cell's_moment_μB": 0, "lowest_empty_level": {"over_the_film's_valence_edge_eV": 1.93, "share_on_the_guest": 0.36}, "atoms_within_3.6_Å_of_the_guest_xyz": "N 1.41 1.14 -0.88; N 0.36 1.54 1.50; N -1.45 1.53 -0.91; Si 1.18 2.54 0.27; N 2.06 -1.88 0.71; Si -2.72 0.97 0.05; N -0.45 0.13 -2.85; Si 1.14 0.72 -2.67; N 0.69 -0.78 2.92; Si 1.45 0.73 2.75; Si -1.16 1.94 2.51; Si 1.16 -2.28 2.20; N -1.74 -2.77 -0.83; Si -1.78 1.24 -2.69; N -0.32 -3.01 1.74; N -2.56 1.81 1.55; Si 3.16 0.71 -1.35; N -3.48 -0.60 -0.25"}, "cell 2": {"from_its_crystal_eV": 4.27, "charge_correction_in_that_eV": 0.78, "film's_bonds_changed": {"broken": {"Si–N": 2}}, "neighbours_Å": "N 1.92, N 1.95, N 1.97, Si 2.27", "guest's_Bader_charge_e": 1.04, "cell's_moment_μB": 0, "lowest_empty_level": {"over_the_film's_valence_edge_eV": 2.1, "share_on_the_guest": 0.25}, "atoms_within_3.6_Å_of_the_guest_xyz": "N 0.47 1.82 -0.39; N 1.43 -0.57 1.19; N -0.25 -1.65 -1.04; Si -2.17 -0.64 0.14; N -2.43 0.52 -1.13; Si 0.40 -1.82 2.11; Si 1.75 1.23 1.97; Si -0.56 2.78 0.85; N -1.14 -1.26 2.47; Si 0.07 -1.36 -2.67; N 0.17 1.96 2.27; Si -0.99 -3.01 -0.34; Si 1.45 2.27 -1.77; N 1.79 -1.28 -2.39; N -0.74 0.07 -3.26; N -2.54 -2.32 -0.03; N -2.24 2.60 0.53; Si 3.05 -1.51 0.70; N -3.31 0.11 1.10; N 0.18 -3.42 1.10"}, "cell 3": {"from_its_crystal_eV": 2.37, "charge_correction_in_that_eV": 0.81, "film's_bonds_changed": "none", "neighbours_Å": "N 1.81, N 2.28", "guest's_Bader_charge_e": 1.14, "cell's_moment_μB": 0, "lowest_empty_level": {"over_the_film's_valence_edge_eV": 1.76, "share_on_the_guest": 0.47}, "atoms_within_3.6_Å_of_the_guest_xyz": "N 0.30 -1.49 0.99; N 1.98 1.11 -0.21; N 0.59 1.62 1.98; Si 1.01 2.49 0.49; Si -1.10 -1.72 1.94; N 0.75 1.41 -2.35; N -1.97 -0.23 2.08; Si 2.28 0.75 -1.90; Si -1.08 1.28 2.61; Si -0.64 0.77 -3.00; N -1.83 -0.40 -2.56; N 0.28 -2.19 -2.42; N -0.36 3.27 -0.21; Si 1.58 -2.64 1.25; N 2.17 -2.81 -0.40"}, "cell 4": {"from_its_crystal_eV": 1.98, "charge_correction_in_that_eV": 0.72, "film's_bonds_changed": {"broken": {"Si–N": 1}, "made": {"Si–N": 1}}, "neighbours_Å": "N 1.87, N 2.25", "guest's_Bader_charge_e": 1.16, "cell's_moment_μB": 0, "atoms_within_3.6_Å_of_the_guest_xyz": "N 0.26 -1.03 1.54; N 1.78 1.37 0.04; N -1.27 1.80 1.29; N 1.25 -2.14 -0.70; Si 0.57 -2.56 0.82; N 0.41 1.50 -2.31; Si 1.13 2.58 -1.12; Si 1.06 -0.50 2.94; Si -2.62 1.92 0.19; Si 1.33 0.21 -3.07; Si 2.31 1.88 1.61; Si -1.61 0.98 2.82; N -2.06 2.45 -1.30; Si 0.50 -2.63 -2.19; N 2.51 0.42 2.48; N -3.53 0.46 0.14; N -0.06 0.75 3.50; Si -0.21 3.33 1.33"}}}, "+4": {"mean_from_its_crystal_eV": {"r²SCAN": 7.11, "r²SCAN+rVV10": 6.86, "PBEsol": 6.08}, "mean_from_the_free_atom_eV": {"r²SCAN": 3.24, "r²SCAN+rVV10": 2.8, "PBEsol": 1.93, "HSE06": 2.51, "DD-PBE0": 2.52}, "r²SCAN_lowest_sites": {"cell 1": {"from_its_crystal_eV": 8.01, "charge_correction_in_that_eV": 2.92, "film's_bonds_changed": {"broken": {"Si–N": 4}, "made": {"Si–N": 6}}, "neighbours_Å": "N 1.82, N 1.86, N 1.96, N 1.98", "guest's_Bader_charge_e": 2.1, "cell's_moment_μB": 0, "lowest_empty_level": {"over_the_film's_valence_edge_eV": 1.09, "share_on_the_guest": 0.2}, "atoms_within_3.6_Å_of_the_guest_xyz": "N 1.47 -0.52 -0.93; N -1.14 -1.36 -0.58; N 0.37 0.57 1.84; N -1.11 1.23 -1.07; Si -2.23 -0.33 -1.47; Si -2.49 1.80 -0.02; Si 1.98 1.52 1.82; Si 1.45 -2.02 -1.87; N -1.73 2.18 1.47; Si 3.04 0.40 -0.83; N 2.65 1.75 0.25; Si 0.93 -0.83 2.97; Si -1.10 1.32 2.79; Si -1.08 -3.08 -0.47; N 1.48 -2.19 2.02; N -0.68 -1.58 2.98; N -3.41 0.37 -0.40; Si -0.67 2.59 -2.29"}, "cell 2": {"from_its_crystal_eV": 7.36, "charge_correction_in_that_eV": 2.99, "film's_bonds_changed": {"broken": {"Si–N": 2}, "made": {"Si–N": 1}}, "neighbours_Å": "N 1.77, N 1.84, N 1.84, N 1.95", "guest's_Bader_charge_e": 2.14, "cell's_moment_μB": 0, "atoms_within_3.6_Å_of_the_guest_xyz": "N 0.80 0.25 1.56; N 1.14 1.05 -0.98; N -1.83 0.19 -0.08; N -0.18 -1.78 -0.78; Si -2.02 -1.47 -0.79; Si 2.34 -0.55 1.44; Si 1.04 2.68 -0.40; Si 0.88 -1.64 -2.30; Si 2.72 0.32 -1.24; Si -0.11 0.57 2.96; N 2.07 -2.09 0.67; Si 0.62 -2.98 0.58; Si -2.78 0.57 1.35; N -0.38 -2.53 1.89; N -1.82 0.45 2.77; Si -1.91 2.47 -1.24; N -0.59 3.31 -0.62; N 2.53 -1.20 -2.02; N 3.44 0.24 0.34; N 0.01 -0.69 -3.40; N -1.69 1.56 -2.62"}, "cell 3": {"from_its_crystal_eV": 7.18, "charge_correction_in_that_eV": 2.8, "film's_bonds_changed": {"broken": {"Si–N": 2}, "made": {"Si–N": 2}}, "neighbours_Å": "N 1.77, N 1.81, N 1.93, N 2.08", "guest's_Bader_charge_e": 2.07, "cell's_moment_μB": 0, "lowest_empty_level": {"over_the_film's_valence_edge_eV": 0.48, "share_on_the_guest": 0.32}, "atoms_within_3.6_Å_of_the_guest_xyz": "N -1.21 0.90 0.92; N 1.54 -0.61 0.75; N -0.94 -1.52 -0.73; N 1.32 1.41 -0.76; Si 2.55 0.78 0.35; Si -0.68 -1.08 -2.45; Si 1.01 -1.35 2.20; Si -1.96 2.09 -0.15; Si 1.61 0.51 -2.36; Si -0.66 1.34 2.51; N 1.67 -1.18 -2.11; N 0.00 0.47 -2.93; N 0.18 -0.09 3.08; Si -0.30 -3.08 0.04; N 0.01 -2.72 1.74; N -2.13 1.65 -1.81; Si 0.71 3.14 -0.83; N -0.75 3.33 0.00; Si -2.94 -1.81 -0.69"}, "cell 4": {"from_its_crystal_eV": 5.9, "charge_correction_in_that_eV": 3.03, "film's_bonds_changed": {"broken": {"Si–N": 2}, "made": {"Si–N": 1}}, "neighbours_Å": "N 1.84, N 1.90, N 1.94, N 1.94", "guest's_Bader_charge_e": 2.1, "cell's_moment_μB": 0, "lowest_empty_level": {"over_the_film's_valence_edge_eV": 0.99, "share_on_the_guest": 0.25}, "atoms_within_3.6_Å_of_the_guest_xyz": "N 1.01 -1.35 0.73; N -1.44 -0.23 1.21; N 0.48 0.11 -1.87; N 0.38 1.90 -0.13; N -1.10 -2.29 -0.64; Si 1.35 1.59 -1.71; Si 0.58 -2.67 -0.29; Si -2.32 -1.50 0.38; Si -1.30 2.49 -0.64; N -2.20 1.30 -1.44; Si 1.61 -1.06 2.26; Si -1.29 0.11 2.96; Si 1.42 -1.07 -2.77; N 0.47 0.05 3.31; N 1.35 -2.50 -1.82; Si 1.08 3.05 1.15; N 2.95 1.45 -1.27"}}}}, "charges_with_no_value": {"+3": "In r²SCAN a hole lies in the film, or in a new bond between its anions, in most or all of the cells."}, "doubts": ["Some of these results are doubtful; see the notes after them."], "notes_on_the_results": {"doubts": ["No lower charge than the stablest was tried.", "At charge 0 in cell 1, the guest binds to or undoes a flaw of the cell's own (N with 2 bonds, N with 4 bonds, Si with 5 bonds), which may hold some of the charge, and may be rarer in a real film.", "At charge 0 in cell 2, the guest binds to or undoes a flaw of the cell's own (N with 4 bonds, Si with 5 bonds), which may hold some of the charge, and may be rarer in a real film.", "At charge 0 in cell 3, the guest binds to or undoes a flaw of the cell's own (N with 2 bonds, N with 4 bonds), which may hold some of the charge, and may be rarer in a real film.", "At charge 0 in cell 4, the guest binds to or undoes a flaw of the cell's own (N with 2 bonds, N with 4 bonds), which may hold some of the charge, and may be rarer in a real film.", "At charge +1 in cell 2, the guest binds to or undoes a flaw of the cell's own (Si with 5 bonds), which may hold some of the charge, and may be rarer in a real film.", "At charge +1 in cell 3, the guest binds to or undoes a flaw of the cell's own (N with 2 bonds), which may hold some of the charge, and may be rarer in a real film.", "At charge +1 in cell 4, in r²SCAN, r²SCAN+rVV10, PBEsol, HSE06 and DD-PBE0, much of the spin lies in the film, away from the guest.", "At charge +1 in cell 4, the guest binds to or undoes a flaw of the cell's own (N with 2 bonds, N with 4 bonds), which may hold some of the charge, and may be rarer in a real film.", "At charge +2 in cell 2, the guest binds to or undoes a flaw of the cell's own (Si with 5 bonds), which may hold some of the charge, and may be rarer in a real film.", "At charge +2 in cell 3, the guest binds to or undoes a flaw of the cell's own (N with 2 bonds), which may hold some of the charge, and may be rarer in a real film.", "At charge +2 in cell 4, the guest binds to or undoes a flaw of the cell's own (N with 2 bonds), which may hold some of the charge, and may be rarer in a real film.", "At charge +4 in cell 1, the guest binds to or undoes a flaw of the cell's own (N with 2 bonds, N with 4 bonds), which may hold some of the charge, and may be rarer in a real film.", "At charge +4 in cell 2, the guest binds to or undoes a flaw of the cell's own (N with 2 bonds), which may hold some of the charge, and may be rarer in a real film.", "At charge +4 in cell 3, the guest binds to or undoes a flaw of the cell's own (N with 2 bonds), which may hold some of the charge, and may be rarer in a real film.", "At charge +4 in cell 4, the guest binds to or undoes a flaw of the cell's own (N with 2 bonds, Si with 5 bonds), which may hold some of the charge, and may be rarer in a real film."]}, "run_times": ["the guest's starting places, by geometry alone, 4 runs: 13 to 16 s each on 4 vCPUs (AMD EPYC).", "relaxations with a learned potential, and not DFT, 40 runs (113 atoms): 3 to 35 s each on one shared H100.", "relaxations at each charge, in r²SCAN at the searches' cutoff, in our DFT code, 4 runs (113 atoms): 1,544 to 2,191 s each on 8 vCPUs (AMD EPYC).", "single points in r²SCAN, then r²SCAN+rVV10, then PBEsol, with the search for lower states, in our DFT code, 20 runs (112 to 113 atoms): 47 to 410 s each on 8 vCPUs (AMD EPYC, Intel Xeon).", "single points in HSE06, then DD-PBE0, with the search for lower states, in our DFT code, 8 runs (112 to 113 atoms): 12 to 22 s each on one H200.", "relaxations at each charge, in r²SCAN at the searches' cutoff, in our DFT code, 4 runs (113 atoms): 127 to 520 s each on 4 vCPUs (AMD EPYC, Intel Xeon).", "single points in HSE06, then DD-PBE0, with the search for lower states, in our DFT code, 5 runs (113 atoms): 138 to 588 s each on 16 vCPUs (AMD EPYC, Intel Xeon, Intel Xeon 6975P-C).", "single points in HSE06, then DD-PBE0, with the search for lower states, in our DFT code, 7 runs (113 atoms): 13 to 28 s each on one H100.", "relaxations of the film with the guest taken out, in r²SCAN at the searches' cutoff, in our DFT code, 4 runs (112 atoms): 174 to 292 s each on 4 vCPUs (AMD EPYC, Intel Xeon).", "single points in r²SCAN, with the search for lower states, in our DFT code, 4 runs (112 atoms): 67 to 174 s each on 8 vCPUs (AMD EPYC, AMD EPYC 9755, Intel Xeon).", "the free atom in r²SCAN, in our DFT code (1 atoms): 193 s on 8 vCPUs (AMD EPYC).", "the free atom in r²SCAN+rVV10, in our DFT code (1 atoms): 156 s on 8 vCPUs (AMD EPYC).", "the free atom in PBEsol, in our DFT code (1 atoms): 48 s on 8 vCPUs (AMD EPYC).", "the free atom in HSE06, in our DFT code (1 atoms): 116 s on 8 vCPUs (AMD EPYC).", "the free atom in DD-PBE0, in our DFT code (1 atoms): 93 s on 8 vCPUs (AMD EPYC).", "the guest's own crystal, relaxed in r²SCAN, in our DFT code (2 atoms): 9 s on 8 vCPUs (AMD EPYC).", "the guest's own crystal, relaxed in r²SCAN+rVV10, in our DFT code (2 atoms): 16 s on 8 vCPUs (AMD EPYC).", "the guest's own crystal, relaxed in PBEsol, in our DFT code (2 atoms): 8 s on 8 vCPUs (AMD EPYC)."]}